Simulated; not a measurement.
{"property": "core-level binding energies and their shifts (XPS)", "molecule": "C4F6", "molecule_name": "hexafluorobutadiene", "structure_from": "One conformer of a single free molecule, which r²SCAN+rVV10 in our DFT code relaxed from the learned potential OrbMol's. Some such vapours are largely dimers, and some of these compounds may never have been made.", "series": ["Core levels of the fluorocarbons, as free molecules, changing the carbon frame"], "definition": "A binding energy is the energy that takes one electron out of that atom's core shell, with the other electrons relaxed and the nuclei held, as in the main line of an X-ray photoelectron spectrum (XPS). It counts from the vacuum level. A shift is this line less the other, so that a positive one is a higher binding energy. Its initial-state part is the change in the depth of the shell's Kohn–Sham level without a hole, and its final-state part is the rest, which is negative where the hole is better screened. Satellites, multiplets and vibrations are left out.", "method": "Plane-wave PAW DFT in VASP 6.6.1, in r²SCAN, HSE06, RPBE and PBEsol, all on that one structure, with a cutoff of 450 eV, real-space projectors, Gaussian smearing of 0.05 eV and a cube 16 Å wide, with the Coulomb kernel cut off. The PAW files are F and C. Each energy is the difference of two self-consistent total energies, with and without the hole (ΔSCF). The hole is spherical and has no spin, and the rest of the core is frozen. The runs have no spin. The electron leaves the molecule. With a hole the bands' fillings are held, with few or no empty bands, so VASP's warnings of too few bands and of their order are expected. The energy is minimised until a step gains under 3 meV, or for at most 40 steps (twice, if those still gain over 30), in PBEsol from the ground state's orbitals, and then in each other functional from the last one's. That aims at the state which grows out of the ground state, though where the hole pulls an empty level down, electrons can drift into it. Charges are Bader's, from critic2, and count the hole's own. They're only a rough guide to a shift, since a hole makes its atom's basin swell, and the border between two atoms of one element moves easily.", "scale": "The calculation gives only differences, so each functional is made to match one measured line of each element, which no shift depends on: F 1s at 694.31 eV in HF gas (as given by Beach, 1985); C 1s at 290.84 eV in CH4 gas (as given by Wang and Chong, 2025).", "known_errors": "Our lab check was on free molecules. r²SCAN missed 90 measured shifts between two gases or two atoms of one by 0.14 eV on average, or 7% of their mean size (HSE06 by 0.16 eV, RPBE by 0.21 eV and PBEsol by 0.17 eV), and by 0.8 at most, and had the right sign in 86 of the 86 of 0.2 eV or more. That met our own marks. On the molecules by which we chose the PAW files, r²SCAN's shifts differed on average from those of all-electron PySCF, whose whole core relaxes, by 0.03 eV for F (3%; 8 molecules; 0.01 eV in the final-state part alone) and 0.05 eV for C (1%; 10 molecules; 0.03 eV in the final-state part alone). A line also depends on its structure: bonds 0.02 Å shorter moved one molecule's Hf 4f by 0.22 eV.", "second_code": "PySCF repeated the shifts on the same structures, also with a spherical hole that has no spin, but always in the line's own shell, and with the whole core relaxed. Its r²SCAN has all electrons, scalar relativity (X2C), and Dyall's triple-zeta basis, with its core functions on the hole's atom. That missed 84 of our check's measured shifts by 0.14 eV on average, or 7%, where VASP's r²SCAN missed them by 0.13.", "lines": [{"line": "F 1s", "atom": "F1", "which_is": "F bonded to C", "atoms_like_it_with_itself": 4, "bond_lengths_ang": {"C": [1.31]}, "binding_energy_eV": {"r²SCAN": 694.76, "HSE06": 694.82, "RPBE": 694.55, "PBEsol": 694.74}, "shifts": [{"from": "free HF's F bonded to H", "eV": {"r²SCAN": 0.45, "HSE06": 0.51, "RPBE": 0.24, "PBEsol": 0.43}, "initial-state_part_in_r²SCAN_eV": 2.2, "final-state_part_in_r²SCAN_eV": -1.75}], "that_shift_in_PySCF": {"eV": {"r²SCAN": 0.45}}, "in_r²SCAN": {"bader_charge_without_and_with_the_hole_e": [-0.64, 0.08]}}, {"line": "C 1s", "atom": "C2", "which_is": "C bonded to 2 F and C", "atoms_like_it_with_itself": 2, "bond_lengths_ang": {"F": [1.31, 1.31], "C": [1.33]}, "binding_energy_eV": {"HSE06": 296.27, "RPBE": 295.71, "PBEsol": 295.97}, "shifts": [{"from": "free CH4's C bonded to 4 H", "eV": {"HSE06": 5.43, "RPBE": 4.87, "PBEsol": 5.13}, "initial-state_part_in_r²SCAN_eV": 6.24, "final-state_part_in_r²SCAN_eV": -0.98}], "that_shift_in_PySCF": {"eV": {"r²SCAN": 5.1}}, "in_r²SCAN": {"bader_charge_without_and_with_the_hole_e": [1.19, 0.27]}}, {"line": "C 1s", "atom": "C3", "which_is": "C bonded to 2 C and F", "atoms_like_it_with_itself": 2, "bond_lengths_ang": {"C": [1.33, 1.44], "F": [1.35]}, "binding_energy_eV": {"r²SCAN": 294.16, "HSE06": 294.33, "RPBE": 293.85, "PBEsol": 294.1}, "shifts": [{"from": "free CH4's C bonded to 4 H", "eV": {"r²SCAN": 3.32, "HSE06": 3.49, "RPBE": 3.01, "PBEsol": 3.26}, "initial-state_part_in_r²SCAN_eV": 4.12, "final-state_part_in_r²SCAN_eV": -0.8}], "that_shift_in_PySCF": {"eV": {"r²SCAN": 3.19}}, "in_r²SCAN": {"bader_charge_without_and_with_the_hole_e": [0.75, -0.53]}}, {"line": "F 1s", "atom": "F4", "which_is": "F bonded to C", "atoms_like_it_with_itself": 2, "bond_lengths_ang": {"C": [1.35]}, "binding_energy_eV": {"r²SCAN": 693.71, "HSE06": 693.76, "RPBE": 693.52, "PBEsol": 693.7}, "shifts": [{"from": "free HF's F bonded to H", "eV": {"r²SCAN": -0.6, "HSE06": -0.55, "RPBE": -0.79, "PBEsol": -0.61}, "initial-state_part_in_r²SCAN_eV": 1.25, "final-state_part_in_r²SCAN_eV": -1.85}], "that_shift_in_PySCF": {"eV": {"r²SCAN": -0.61}}, "in_r²SCAN": {"bader_charge_without_and_with_the_hole_e": [-0.64, 0.07]}}], "agreement_of_the_functionals": {"shifts_whose_sign_they_agree_on": 4, "shifts_whose_sign_they_disagree_on": 0, "their_mean_span": "0.39 eV, or 16% of the shifts' mean size"}, "structure": {"about": "In Å. The atoms with lines are numbered.", "atoms": ["F1 0.00 0.00 0.00", "C2 -4.35 0.22 -0.31", "C3 -3.53 -0.76 -0.67", "F4 -4.06 -1.97 -0.95", "C -1.29 -0.16 0.16", "F -1.70 0.25 1.34", "C -2.10 -0.65 -0.78", "F -1.54 -1.09 -1.93", "F -5.64 0.07 -0.15", "F -3.97 1.45 -0.06"]}, "run_times": ["a molecule's ground state and core hole in PySCF, in r²SCAN, 4 runs (10 atoms): 102 to 161 s each on 16 vCPUs (AMD EPYC, Intel Xeon)."]}